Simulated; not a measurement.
{"formula": "CaNi4Sn2", "space_group": "I4/mcm", "property": "dilute substitutional solute", "of": {"solute": "Sc"}, "method": {"name": "r²SCAN supercell, relaxed in a fixed cell and corrected for its strain", "program": "dft", "known_error": "In pure non-magnetic metals, plain r²SCAN missed 22 measured heats of solution by 0.13 eV on average and up to 0.5, 32 changes of volume by 0.6 Å³ and up to 3.8, with transition metals' the worst, and 18 bindings with a vacancy by 0.07 eV and up to 0.2, and all three heats at saturation were 0.3 to 0.7 eV too high; no compound was checked."}, "notes": ["One atom of Sc took the place of one of Ca or Sn or Ni in a supercell of 56 atoms that repeats every 10.8 Å, and the atoms were relaxed in the fixed cell. Each of three unlike sites was calculated.", "The values leave out spin–orbit coupling."], "structure": {"cell": {"a": 7.652, "c": 7.774}, "sites": [["Ca", "4a", 0, 0, 0.25], ["Ni", "16l", 0.1388, 0.6388, 0.1645], ["Sn", "8h", 0.341, 0.841, 0]], "relaxed_in": "r²SCAN", "starting_structure": "a calculated one from the Materials Project"}, "values": {"replaces": "Ca", "heat_of_solution_from_its_element_eV": -0.97, "chemical_potential_of_the_replaced_atom_for_that_heat_from_its_element_eV": -1.14, "heat_of_solution_at_saturation_eV": 0.68, "change_of_volume_Å3_per_solute_atom": -5.4}, "ground_state": {"method": "r²SCAN", "program": "dft", "energy_above_hull_meV_per_atom": 0, "magnetic_order": "none"}, "notes_on_the_results": {"notes": ["Its heat of solution on Ca is −0.97 eV, counted from hcp Sc (space group P6_3/mmc, ferromagnetic in r²SCAN, unlike the real metal; the moments lower that metal by about 40 meV per Sc atom), so dissolving it gives off heat. That is for the growth of the host that favours the solute most, with a chemical potential, counted from the element at 0 K, of −1.14 eV for Ca, in equilibrium with elemental Ni and solid Ni₃Sn₂ from the Materials Project. The heat would be −0.73 eV on Sn and 0.00 eV on Ni, in the growth that favours each. So those differences needn't be site preferences. The Sc prefers the site of Ca to that of Sn by 0.41 eV where the host is grown poorest in Ca, the site of Sn to that of Ca by 0.12 eV where it is poorest in Sn, and the site of Ca to that of Sn by 0.45 eV where it is poorest in Ni. At saturation the heat on Ca is 0.68 eV, with chemical potentials, counted from the elements at 0 K, of −1.59 eV for Sc and −1.08 eV for Ca, in equilibrium with solid Ni₃Sn₂ from the Materials Project, solid Sc₃Ni₄Sn₃ from our own calculations and solid ScNi₄Sn from the Materials Project. That heat depends on how stable solid Sc₃Ni₄Sn₃ really is, for which only a predicted structure was used. The higher the heat at saturation, the less dissolves.", "With the Sc on Ca, relaxing moves the nearest atoms: 8 Ni by 0.08 Å inwards; 8 Sn by 0.01 Å inwards. The Sc stays on the site, and as nearest neighbours has 8 Ni at 2.95 Å and 8 Sn at 3.46 Å. By the cell's stress and the host's bulk modulus, each atom of Sc would shrink the crystal by 5.4 Å³, or 33% of a mean atom's volume. The Sc has next to no moment.", "On Sn the Sc would change the volume by +0.6 Å³, and has 8 Ni at 2.57 to 2.61 Å and 1 Sn at 3.04 Å. On Ni it would change the volume by +15.2 Å³, and has 5 Ni at 2.46 to 2.73 Å and 4 Sn at 2.77 to 2.81 Å.", "No site between the atoms was calculated. Each cell was relaxed again after the Sc had been pushed 0.3 Å off its place, so that no symmetry could hold it. That gained no more than 0.02 eV. A lower form may still have been missed. Zero-point motion and the entropy of vibrations are left out."]}, "run_times": {"this_property": ["Choice of a supercell: 2 s on 16 vCPUs (AMD EPYC).", "r²SCAN single point, 11 runs: from 31 s (56 atoms, 16 k-points, spin-polarised) to 4.0 min (56 atoms, 200 k-points) on 16 vCPUs (AMD EPYC), summing to 21 min.", "r²SCAN relaxation in a fixed cell, 9 runs (56 atoms, 16 k-points): from 29 s to 85 s (both of those: 5 steps) on 16 vCPUs (AMD EPYC), summing to 8.1 min.", "Together these used 7.7 vCPU-hours.", "Its runs, timed or not, include those on the perfect crystal, but not any shared ones behind its elements' energies and its competing phases."]}}